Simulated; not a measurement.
{"property": "how strain changes a point defect's energies", "host": "bcc Nb", "formula": "Nb", "defect": "Rh on a site of Nb", "symbol": "Rh_Nb", "method": "Plane-wave PAW DFT, in a supercell of 128 sites with 6×6×6 k-points, Methfessel–Paxton smearing of 0.2 eV and the defect's own symmetry, at 0 K and without vibrations, dispersion or spin–orbit coupling. It started on that site and was rattled and relaxed, and no other site was searched. PBEsol relaxed the atoms to 0.005 eV/Å without strain, and to 0.01 at each strain of the series. r²SCAN and RPBE each moved the atoms again, without strain. Each method has its own lattice and elastic constants, and its cutoff's middle is 390 eV in PBEsol, 450 eV in r²SCAN and 390 eV in RPBE. Each relaxed cell was searched for lower electronic states of that symmetry. A strained one starts from the unstrained structure and magnetic order, so another form may come lower under strain. Dipoles come from the stress less the perfect supercell's, averaged over the defect's own symmetry.", "known_error": "On about 4×4×4 k-points the main method (PBEsol, or RPBE in Fe, Co and Ni) missed 63 measured volumes of solutes and vacancies in elemental metals by just over 25% of their mean size on average, with every clear sign right, which narrowly fails a mark that was set beforehand. It was worst in iron and for both vacancies that were checked, whose contractions came out about twice the measured ones. No compound was checked. The series' departures from straight lines depend on the k-mesh, and are unsure.", "definitions": "Strain and stress are positive in tension. The conventional cell's a lies along x and its b in the plane of x and y, and tensors are listed as xx, yy, zz, yz, xz and xy. The elastic dipole is minus the formation energy's slope in the strain, with the atoms' chemical potentials fixed. The relaxation volume is that energy's slope in the pressure, where 1 Å³ is 6.24 meV/GPa. It's the crystal's change of volume at a fixed number of sites. An atom's listed neighbours are only its nearest, and may leave out bonds that are over about a tenth longer. Under biaxial strain the crystal is a film on the named plane with a free face, and under uniaxial stress a bar along the named direction with free sides, both by linear elasticity.", "notes": ["PBEsol's C44 for niobium is about half the measured one.", "At some strains the program doubted the state or energy of the defect (unfinished search for lower states)."], "host_crystal": {"space_group": "Im-3m", "a_b_c_Å": {"PBEsol": [3.271, 3.271, 3.271], "r²SCAN": [3.303, 3.303, 3.303], "RPBE": [3.329, 3.329, 3.329]}, "volume_per_atom_Å3": {"PBEsol": 17.51, "r²SCAN": 18.02, "RPBE": 18.45}, "bulk_modulus_GPa": {"PBEsol": 182, "r²SCAN": 175, "RPBE": 163}, "elastic_constants_in_PBEsol_GPa": {"C11": 265, "C12": 141, "C44": 15}}, "structure_in_PBEsol": {"point_group_within_0.04_Å": "m-3m", "in_words": "One Rh has 8 Nb at 2.81 Å, and lies on a site of Nb, which in the perfect crystal has 8 neighbours at a mean 2.83 Å.", "nearest_atoms_Å": ["Rh 0.00 0.00 0.00", "Nb 1.62 1.62 -1.62", "Nb -1.62 -1.62 1.62", "Nb -1.62 -1.62 -1.62", "Nb -1.62 1.62 -1.62", "Nb 1.62 1.62 1.62", "Nb 1.62 -1.62 -1.62", "Nb 1.62 -1.62 1.62", "Nb -1.62 1.62 1.62"]}, "Bader_charges_and_volumes_in_PBEsol": "Rh -1.33 e and 20.0 Å³", "elastic_dipole_eV": {"PBEsol": [-5.8, -5.8, -5.8, 0.0, 0.0, 0.0], "r²SCAN": [-6.1, -6.1, -6.1, 0.0, 0.0, 0.0], "RPBE": [-5.5, -5.5, -5.5, 0.0, 0.0, 0.0]}, "relaxation_volume_Å3": {"PBEsol": -5.1, "r²SCAN": -5.6, "RPBE": -5.4}, "slopes_of_the_formation_energy": {"meV_per_%_of_biaxial_strain": {"(1 1 0)": {"PBEsol": 29, "r²SCAN": 29, "RPBE": 29}}, "meV_per_%_of_strain_under_uniaxial_stress": {"[1 0 0]": {"PBEsol": 18, "r²SCAN": 19, "RPBE": 16}}}, "agreement_of_the_methods": "Each of the defect's volumes and slopes has 3 methods. Of the 3 that aren't close to zero, they agree on every sign, and their range is a median 9% of the largest size.", "series_in_PBEsol": {"hydrostatic_pressure": {"volume_change_%": [-1.5, 0.0, 1.5], "pressure_GPa": [2.82, 0.0, -2.65], "defect": {"change_in_formation_energy_meV": [-88, 0, 87], "mean_distance_from_Rh_to_its_8_nearest_Nb_Å": [2.793, 2.805, 2.818]}}, "biaxial_strain_on_(1 1 0)": {"strain_%": [-2.0, -1.0, 0.0, 1.0, 2.0], "stress_GPa": [-2.98, -1.47, 0.0, 1.09, 1.8], "volume_change_per_unit_strain": 0.49, "defect": {"change_in_formation_energy_meV": [-51, -29, 0, 29, 77], "mean_distance_from_Rh_to_its_8_nearest_Nb_Å": [2.796, 2.801, 2.805, 2.809, 2.813]}}, "uniaxial_stress_along_[1 0 0]": {"strain_%": [-1.0, 0.0, 1.0], "stress_GPa": [-1.64, 0.0, 1.69], "volume_change_per_unit_strain": 0.3, "defect": {"change_in_formation_energy_meV": [-19, 0, 17], "mean_distance_from_Rh_to_its_8_nearest_Nb_Å": [2.803, 2.805, 2.808]}}}, "run_times": ["PBEsol relaxation, in the DFT code (128 atoms): 152 s on 32 vCPUs (AMD EPYC).", "PBEsol relaxation and search for lower states of the perfect supercell, in the DFT code (128 atoms): 96 s on 32 vCPUs (AMD EPYC).", "PBEsol relaxation and search for lower states, in the DFT code, in which at least one calculation stopped for want of memory (128 atoms): 1,378 s on 32 vCPUs (Intel Xeon).", "PBEsol relaxation and search for lower states, in the DFT code (128 atoms): 1,230 s on 32 vCPUs (AMD EPYC).", "PBEsol relaxations and searches for lower states under strain of the perfect supercell, in the DFT code, 3 runs (128 atoms): 195 to 1,196 s each on 32 vCPUs (AMD EPYC).", "PBEsol relaxations and searches for lower states under strain, in the DFT code, in which at least one calculation stopped for want of memory, 5 runs (128 atoms): 567 to 5,665 s each on 32 vCPUs (AMD EPYC, AMD EPYC 9755, Intel Xeon).", "PBEsol relaxations and searches for lower states under strain, in the DFT code (128 atoms): 5,315 s on 32 vCPUs (Intel Xeon).", "r²SCAN relaxation and search for lower states of the perfect supercell, in the DFT code (128 atoms): 121 s on 32 vCPUs (AMD EPYC).", "r²SCAN relaxation and search for lower states, in the DFT code (128 atoms): 704 s on 32 vCPUs (AMD EPYC 9755).", "RPBE relaxation and search for lower states of the perfect supercell, in the DFT code (128 atoms): 129 s on 32 vCPUs (AMD EPYC).", "RPBE relaxation and search for lower states, in the DFT code (128 atoms): 368 s on 32 vCPUs (AMD EPYC 9755)."]}